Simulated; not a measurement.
{"formula": "HfPdPtZn", "space_group": "I-4m2", "property": "relaxed structure and formation energy", "method": {"name": "r²SCAN", "program": "dft", "known_error": "On alloys and other crystals with few anions or none in our tests, it missed measured formation enthalpies by 0.05 eV per atom and volumes by 1.5% on average. Its competing phases and elements may have used any of our builds. Put on one zero, their energies agreed within 0.13 meV per atom in nine of ten, but about one magnetic run in fifty ended in another state."}, "notes": ["A learned potential took the relaxation's first steps, and DFT finished it. No distortion of lower symmetry was looked for, except any that an order of spins or orbitals brings, so the crystal may be unstable against one.", "The values with spin–orbit coupling rest on a further run, with no atom moved. All the others leave it out.", "The hull is built from a list of measured and predicted phases of these elements, in the same method. Most of those were relaxed by a learned potential and then loosely by DFT, which in a few left the potential's cell as it was.", "In our tests the cohesive energies of 22 transition metals missed by 0.4 eV per atom on average, and a compound carries its elements' errors in proportion.", "The states at the Fermi level are averaged over about 0.1 eV.", "Our list of phases has no other structure of this formula, so none was compared."], "values": {"formation_energy_eV_per_atom": -0.853, "energy_above_hull_meV_per_atom": 56, "cohesive_energy_eV_per_atom": 5.26, "band_gap_eV": 0.0, "states_at_fermi_level_per_eV_per_atom": 0.23, "unenhanced_sommerfeld_coefficient_mJ_per_K2_per_mol_of_atoms": 0.54, "density_g_per_cm3": 14.28, "volume_Å3_per_atom": 15.85, "magnetic_order": "none", "formation_energy_with_spin_orbit_eV_per_atom": -0.847, "band_gap_with_spin_orbit_eV": 0.0, "states_at_fermi_level_with_spin_orbit_per_eV_per_atom": 0.22, "dimensions_of_bonding": 3, "is_polar": false, "nearest_neighbours_Å": {"Hf–Pd": 2.79, "Hf–Pt": 2.79, "Pd–Zn": 2.79}, "neighbours": {"Hf": "4 Pd at 2.79 Å, 4 Pt at 2.79 Å and 4 Zn at 2.88 Å [cuboctahedron]", "Pd": "4 Hf at 2.79 Å, 4 Zn at 2.79 Å and 4 Pt at 2.88 Å [cuboctahedron]", "Pt": "4 Hf at 2.79 Å, 4 Zn at 2.79 Å and 4 Pd at 2.88 Å [cuboctahedron]", "Zn": "4 Pd at 2.79 Å, 4 Pt at 2.79 Å and 4 Hf at 2.88 Å [cuboctahedron]"}, "lowest_mixture_of_other_formulas": [{"formula": "HfPt", "space_group": "Cmcm", "share_of_atoms": 0.5, "formation_energy_eV_per_atom": -1.221, "structure_is_from": "the Materials Project"}, {"formula": "PdZn", "space_group": "P4/mmm", "share_of_atoms": 0.5, "formation_energy_eV_per_atom": -0.596, "structure_is_from": "the Materials Project"}], "energy_above_that_mixture_meV_per_atom": 56}, "structure": {"cell": {"a": 4.074, "c": 7.642}, "sites": [["Hf", "2a", 0, 0, 0], ["Pd", "2c", 0, 0.5, 0.25], ["Pt", "2d", 0, 0.5, 0.75], ["Zn", "2b", 0, 0, 0.5]], "relaxed_in": "r²SCAN", "before_relaxation": {"source": "a calculated one from the Alexandria database", "space_group": "I-4m2", "cell": {"a": 4.105, "c": 7.69}, "sites": [["Hf", "2a", 0, 0, 0], ["Pd", "2c", 0, 0.5, 0.25], ["Pt", "2d", 0, 0.5, 0.75], ["Zn", "2b", 0, 0, 0.5]]}}, "notes_on_the_results": {"notes": ["The formation energy is relative to hcp Hf, fcc Pd (ferromagnetic in r²SCAN, unlike the real metal; the moments lower that metal by about 10 meV per Pd atom), fcc Pt and hcp Zn.", "No lower state came from starting with parallel or opposed spins.", "Its electrons could fill whole bands, but these overlap the next by at least 0.90 eV."]}, "run_times": {"relaxation_and_ground_state": ["The learned potential PET-MAD, first guess at the structure, which DFT may not use (4 atoms): 13 s on 4 vCPUs (AMD EPYC).", "r²SCAN single point, 8 runs: from 7 s (4 atoms, 576 k-points, light settings) to 34 s (8 atoms, 288 k-points, spin-polarised, light settings) on 4 vCPUs (AMD EPYC), summing to 2.2 min.", "r²SCAN relaxation (4 atoms, 600 k-points, 7 steps): 15 s on 4 vCPUs (AMD EPYC).", "r²SCAN relaxation (4 atoms, 3,456 k-points, 5 steps): 16 s on 16 vCPUs (AMD EPYC).", "r²SCAN single point with band energies (4 atoms, 800 k-points, bands at 301 k-points): 24 s on 4 vCPUs (AMD EPYC).", "r²SCAN single point with density of states (4 atoms, 14×14×14 k-mesh): 28 s on 4 vCPUs (AMD EPYC).", "r²SCAN+SOC single point with density of states (4 atoms, 14×14×14 k-mesh): 26 s on 16 vCPUs (AMD EPYC).", "Together these used 25 vCPU-minutes."]}}